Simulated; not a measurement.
{"formula": "Rb3PtH5", "space_group": "P4/mbm", "property": "band gap", "method": {"name": "HSE06, without phonons or spin–orbit coupling, but for the values that name the coupling", "program": "dft", "known_error": "In our tests on nine compounds of Pd, Pt or Ir without moments, none an oxide, fluoride or chloride, HSE06 missed the measured gap by 0.3 eV on average, either way."}, "notes": ["HSE06's band edges were sought on its k-mesh, at points where the ground state's bands lie at or near their edges, and where its own levels pointed to a narrower gap. So a place that symmetry doesn't fix is usually taken from those bands, and is only rough.", "The change that spin–orbit coupling makes to the gap is from HSE06 made self-consistent with it.", "Coordinates of k are in the reciprocal axes of the conventional cell."], "structure": {"cell": {"a": 7.726, "c": 5.96}, "sites": [["Rb", "2a", 0, 0, 0], ["Rb", "4h", 0.184, 0.684, 0.5], ["Pt", "2d", 0, 0.5, 0], ["H", "2b", 0, 0, 0.5], ["H", "8k", 0.3921, 0.8921, 0.1931]], "relaxed_in": "r²SCAN", "starting_structure": "a calculated one from the Materials Project"}, "values": {"band_gap_eV": 3.68, "gap_type": "indirect", "valence_top_at": "Z", "conduction_bottom_at": "near k = (0.33, 0.33, 0)", "least_direct_gap_eV": 4.2, "least_direct_gap_at": "Z", "band_gap_with_spin_orbit_eV": 3.66, "least_direct_gap_with_spin_orbit_eV": 4.17}, "ground_state": {"method": "r²SCAN", "program": "dft", "energy_above_hull_meV_per_atom": 4, "band_gap_eV": 3.03, "band_gap_with_spin_orbit_eV": 3.01, "magnetic_order": "none"}, "run_times": {"this_property": ["HSE06 single point with band energies, 2 runs (18 atoms): 30 s (3×3×3 k-mesh, bands at 1 k-point) and 31 s (16 k-points, bands at 2 k-points) on 16 vCPUs (Intel Xeon).", "HSE06+SOC single point with band energies (18 atoms, 3×3×3 k-mesh, bands at 1 k-point): 2.7 min on 32 vCPUs (AMD EPYC).", "Together these used 1.7 vCPU-hours."]}}